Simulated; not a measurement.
{"formula": "NiCu7", "space_group": "Fm-3m", "property": "Raman spectrum", "method": {"name": "harmonic modes at Γ, from force constants by perturbation theory in r²SCAN", "program": "The DFT code, with our own scripts for the modes and their symmetries", "known_error": "In our tests on 8 metals, half of 23 measured Raman lines were met within 2.1%, but three were 13 to 15% off."}, "notes": ["The k-points can move a metal's low modes far: in our tests a denser mesh raised one by half in one metal, and made a large imaginary one real in another."], "structure": {"cell": {"a": 7.119}, "sites": [["Ni", "4a", 0, 0, 0], ["Cu", "4b", 0.5, 0.5, 0.5], ["Cu", "24d", 0, 0.25, 0.25]], "relaxed_in": "r²SCAN", "starting_structure": "a calculated one from the Alexandria database"}, "values": {"lines_allowed_by_symmetry": 0, "strongest_line_cm-1": null, "strongest_line_percent_of_area": null, "strongest_line_efficiency_1e-9_per_cm_per_sr": 0, "total_efficiency_1e-9_per_cm_per_sr": 0, "lines": [], "optical_modes_by_where_symmetry_allows_them": {"infrared": "4T1u", "neither Raman nor infrared": "A2u + Eu + 2T2u"}}, "ground_state": {"method": "r²SCAN", "program": "dft", "energy_above_hull_meV_per_atom": 6, "magnetic_order": "none"}, "notes_on_the_results": {"notes": ["There is no first-order Raman line. Weaker scattering by pairs of phonons isn't calculated.", "A separate calculation of its harmonic spectrum, by frozen waves, found no imaginary mode at its own wavevectors."]}, "run_times": {"this_property": ["r²SCAN DFPT Γ-point phonons with their ground state (8 atoms, 1,024 k-points): 9.8 min on 16 vCPUs (AMD EPYC)."]}}